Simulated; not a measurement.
{"formula": "CaZn(CO3)2", "space_group": "R-3", "property": "spin–orbit splittings at the band edges", "method": {"name": "r²SCAN with spin–orbit coupling", "program": "dft", "known_error": "In our tests on 11 semiconductors with no atom heavier than tellurium, r²SCAN's split-off energies were typically 5% under the measured ones (in Carrier and Wei, arXiv:cond-mat/0403409), while its gaps are usually too narrow, and its spin splittings have had only one test against measurement (Sakano et al., arXiv:1205.3005)."}, "notes": ["The bands, and so the gap, were made self-consistent with spin–orbit coupling, with no atom moved.", "The crystal has an inversion, which with time reversal keeps every level twofold, so no band's spins are split.", "Coordinates of k are in the reciprocal axes of the conventional cell.", "The remaining notes are on the crystal's structure and ground state.", "The gap in r²SCAN is typically 20 to 30% too narrow, by our tests."], "structure": {"cell": {"a": 4.811, "c": 16.013}, "sites": [["Ca", "3a", 0, 0, 0], ["Zn", "3b", 0, 0, 0.5], ["C", "6c", 0, 0, 0.2423], ["O", "18f", 0.0278, 0.28, 0.2437]], "relaxed_in": "r²SCAN", "starting_structure": "a calculated one from the Materials Project"}, "values": {"r²SCAN_gap_without_the_coupling_eV": 4.8, "r²SCAN_gap_with_the_coupling_eV": 4.8, "valence_top_at": "zone-boundary point k = (0.5, 0, 0.5)", "conduction_bottom_at": "zone-boundary point k = (0, 0, 1.5)", "valence_spin_splitting_meV": 0, "valence_spin_splitting_coefficient_α_eV_Å": 0, "conduction_spin_splitting_meV": 0, "conduction_spin_splitting_coefficient_α_eV_Å": 0}, "ground_state": {"method": "r²SCAN", "program": "dft", "energy_above_hull_meV_per_atom": 1, "magnetic_order": "none"}, "notes_on_the_results": {"notes": ["Without the coupling, neither edge is a threefold level that lies clear of the other bands, so no split-off energy is given."]}, "run_times": {"this_property": ["r²SCAN+SOC single point with band energies (10 atoms, 98 k-points, with a search for the band edges): 56 s on 16 vCPUs (AMD EPYC)."]}}